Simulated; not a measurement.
{"material": "amorphous SiO₂/largely crystalline HfO₂ with an oxide layer of 50% Mg and 50% Nb, at 10.9×10¹⁴ cations/cm²", "family": "thinner and thicker dipole layers between amorphous silica and largely crystalline hafnia", "design": {"dopant": "Mg", "codopant": "Nb", "share": 50, "cations": 12}, "added_cations_1e14_per_cm2": {"Mg": 5.44, "Nb": 5.44}, "method": "Learned potentials made this structure. NEP89 quenched the two films, and PET-MAD relaxed them, and then, with every mass set to 25 u, melted the middle of the stack at 5000 K, held it at 3200 K for 4.5 ps, cooled it to 1400 K in 9 ps and then to 100 K, and relaxed it. r²SCAN at 500 eV (PAW, Γ point, dipole correction) then relaxed it for up to 12 steps, towards 0.12 eV/Å. Atoms tagged 0 stayed where the potentials put them, and those tagged 2 moved as one body. The undoped stacks' and crystalline oxides' values were calculated beforehand in the DFT code, with the same PAW files. A threshold shift is the vacuum step of a blank, which is the same stack with a layer of HfO₂, less this stack's. The blank's layer has as many cations as this one. What HSE06 adds to the blank is taken from a blank with eight. No cell was tested for whether bonds still join the silica to the hafnia.", "check_against_measurements": "At this dose the method failed its check. With La, Al and Y, mean shifts from the blank were 0.37 V off, where predicting no shift gives 0.29, though the three came out in the measured order. From the stack with no layer, which wasn't the check's zero, they were 0.20 V off. The measured values were interpolated or scaled from other doses, and the other elements and quantities are unchecked at this one. Measured with Mg alone, in other stacks: −0.2 V (Ritzenthaler et al., ICICDT 2015) and −0.5 V (Sato et al., VLSI Symposium 2008), both at unknown doses. No measured shift was compared for Nb.", "limits": "There is no silicon channel, gate metal or fixed charge, and the layer was put at the interface by hand. The potentials have no explicit long-range electrostatics. PET-MAD's energies favour large dipoles more than r²SCAN's do, so it probably exaggerates differences between layers. The slab's free faces can set its gap. The melt's height is fixed by an assumed volume for each oxide, which the added thickness mostly repeats.", "note": "This is one small glass. Its step scatters from glass to glass by 0.6 to 1.2 V, depending on the layer, so only the mean of many is a prediction. A state's shares are as the DFT code divides it among the atoms, and another division would give other shares.", "zero_of_the_shifts": "The blank only adds HfO₂ to HfO₂, which should shift nothing, yet its vacuum step lies 0.41 ± 0.05 V from that of the stack with no layer, for an unknown cause. So the zero of these shifts is unsure by about that much, and those from the blank were mostly more negative than the measured ones. This layer's mean shift is negative from the blank and positive from the stack with no layer, so the calculation doesn't show which way it moves a threshold.", "threshold_shift_of_all_cells_V": {"mean": -0.16, "standard_error": 0.075, "cells": 128, "mean_from_the_stack_with_no_layer": 0.25}, "r2SCAN": {"vacuum_step_hafnia_less_silica_eV": -1.645, "slab_gap_eV": 3.414, "highest_filled_state_shares": {"O": 0.94, "Si": 0.04, "Hf": 0.0, "Nb": 0.0, "Mg": 0.02}, "lowest_empty_state_shares": {"O": 0.32, "Si": 0.0, "Hf": 0.05, "Nb": 0.62, "Mg": 0.01}, "threshold_shift_V": -0.347, "largest_force_left_eV_per_angstrom": 0.118, "dopants": {"Mg": {"effective_coordination_number": 4.17, "oxygen_bond_angstrom": 1.987, "share_of_its_oxygens_on_Si": 0.52, "share_of_its_oxygens_on_Hf": 0.57}, "Nb": {"effective_coordination_number": 4.96, "oxygen_bond_angstrom": 1.936, "share_of_its_oxygens_on_Si": 0.14, "share_of_its_oxygens_on_Hf": 0.76}}, "Si_O_Si_bridges": 41, "oxygens_on_one_Si": 14, "O_O_bonds": 0}, "structure_from_the_learned_potentials": {"cell_angstrom": [10.5, 10.5, 31.0], "elements": "O O Si O Si Si Si O O O O Si O O O O O O O Si O Si O Si O Si Si O O Si O Si O O O O O Si O O Si O Si Si O O Si O O O O Si Si O O O Si O Si O O O O O O O O Si O Si Si O Hf O O Hf O Hf O O Hf O Hf O O O O O Hf Hf O O Hf O O O O Hf O O Hf O O O O O O O Hf Hf O O O O Hf O Hf O Hf Hf O O Hf Hf Hf O O Hf O O Hf O Hf O O O O Hf O Hf O O O O O O O O Nb Mg O O Nb O Mg O Nb O O O O O Mg O Nb Mg O O O O O Mg Mg Nb O Nb O", "tags": "011100011011011010010101011011011011110001000101111110110001100010011101221111111222212112211211212112111122122121222221122211212222211122112121111111111111111111111111111111111", "positions_angstrom": [[1.367, 3.552, 9.348], [1.117, 5.438, 11.227], [7.054, 4.635, 9.823], [4.947, 4.615, 13.316], [2.68, 0.043, 7.553], [1.785, 3.06, 7.852], [7.221, 2.867, 6.237], [3.492, 10.288, 12.374], [8.704, 9.102, 11.268], [1.906, 1.447, 7.785], [6.022, 9.548, 11.611], [4.559, 9.048, 12.218], [5.672, 4.278, 8.94], [1.533, 1.192, 13.652], [4.738, 8.263, 13.56], [3.459, 10.0, 8.899], [2.497, 4.175, 13.919], [0.466, 3.497, 6.926], [2.461, 7.602, 8.878], [2.157, 5.482, 14.844], [6.526, 1.433, 5.835], [7.532, 9.33, 15.953], [8.234, 2.994, 7.589], [7.391, 10.011, 10.91], [9.153, 5.465, 6.859], [6.425, 4.889, 12.71], [8.097, 2.544, 11.826], [6.089, 9.77, 7.069], [7.658, 1.05, 11.395], [3.156, 0.876, 13.502], [8.081, 5.749, 9.177], [10.325, 9.192, 11.132], [1.159, 2.712, 11.635], [5.876, 3.805, 6.45], [2.882, 0.49, 17.387], [0.372, 7.893, 11.937], [6.387, 5.284, 11.146], [1.733, 3.992, 10.848], [10.291, 7.312, 8.172], [7.688, 7.738, 7.647], [4.943, 3.433, 7.76], [9.507, 2.326, 12.776], [8.811, 6.591, 7.98], [9.366, 3.856, 6.706], [3.839, 0.305, 6.405], [3.828, 8.23, 11.005], [5.399, 0.698, 6.802], [3.288, 4.069, 11.32], [9.946, 5.649, 13.183], [6.948, 6.112, 13.555], [5.37, 1.05, 17.526], [0.7, 6.392, 12.49], [7.682, 5.102, 16.764], [5.242, 8.067, 8.859], [8.011, 3.411, 10.427], [0.846, 5.008, 15.684], [3.756, 8.474, 9.431], [8.5, 3.417, 5.317], [6.584, 8.789, 8.237], [3.95, 2.201, 13.051], [1.807, 6.59, 13.686], [1.533, 9.385, 7.256], [3.312, 3.668, 7.55], [7.314, 9.8, 9.286], [3.817, 0.361, 14.882], [0.505, 9.265, 9.649], [5.182, 1.82, 7.992], [0.464, 1.543, 12.463], [7.255, 3.463, 12.878], [3.665, 3.76, 12.881], [1.046, 8.33, 8.435], [0.184, 0.148, 11.744], [8.396, 9.67, 24.149], [4.898, 0.605, 25.676], [8.326, 6.823, 21.727], [8.306, 0.21, 20.245], [1.368, 6.852, 21.87], [3.187, 2.849, 21.587], [6.883, 3.889, 19.94], [5.057, 4.169, 21.956], [6.565, 2.672, 21.637], [10.144, 5.538, 23.867], [1.392, 4.419, 24.153], [3.146, 0.282, 23.864], [3.144, 5.529, 23.858], [8.719, 5.097, 18.051], [10.146, 0.287, 23.856], [6.71, 3.76, 16.954], [10.182, 2.69, 21.549], [6.646, 7.005, 25.249], [1.394, 0.604, 25.677], [8.489, 4.152, 21.97], [2.731, 7.075, 17.704], [1.392, 3.046, 25.627], [2.952, 1.622, 19.899], [6.442, 1.254, 20.066], [4.891, 3.047, 25.631], [0.135, 4.21, 17.439], [3.144, 3.003, 23.671], [6.528, 6.28, 16.656], [6.583, 7.953, 21.515], [8.393, 5.858, 25.683], [7.705, 0.365, 15.734], [1.481, 1.664, 21.888], [1.274, 4.191, 21.978], [1.195, 9.437, 21.878], [10.145, 8.26, 23.67], [6.645, 8.259, 23.666], [8.512, 5.306, 20.262], [10.146, 7.008, 25.255], [4.895, 5.856, 25.672], [4.796, 1.659, 21.881], [10.146, 3.011, 23.669], [6.536, 9.124, 19.834], [3.146, 7.002, 25.246], [3.145, 8.255, 23.662], [10.147, 1.754, 25.251], [6.647, 0.286, 23.859], [6.646, 1.752, 25.254], [3.166, 8.04, 21.524], [8.354, 1.634, 21.724], [8.396, 0.604, 25.677], [1.395, 9.669, 24.148], [3.146, 1.752, 25.255], [10.015, 8.005, 21.523], [5.009, 9.24, 22.097], [8.395, 8.299, 25.622], [5.086, 5.108, 20.023], [4.894, 8.297, 25.62], [8.397, 3.046, 25.624], [4.895, 4.414, 24.152], [6.646, 5.534, 23.861], [8.396, 4.421, 24.154], [2.512, 7.135, 19.779], [4.753, 3.246, 18.886], [10.254, 4.015, 19.915], [1.398, 8.298, 25.621], [4.897, 9.668, 24.148], [4.821, 6.822, 21.276], [6.134, 7.796, 18.177], [1.397, 5.857, 25.678], [6.802, 6.487, 19.694], [6.64, 3.007, 23.673], [10.175, 6.538, 20.051], [9.368, 8.995, 19.768], [1.423, 2.765, 17.964], [0.678, 7.489, 17.306], [3.295, 5.945, 15.92], [10.17, 8.874, 17.9], [9.161, 1.246, 16.56], [3.251, 9.683, 20.412], [3.115, 4.548, 20.386], [1.616, 0.242, 20.396], [3.762, 3.212, 16.422], [4.83, 4.838, 16.664], [5.892, 8.923, 16.223], [3.991, 9.806, 16.434], [1.603, 5.374, 18.387], [9.825, 2.946, 16.148], [4.566, 6.043, 18.287], [1.121, 9.669, 18.949], [4.29, 8.551, 18.122], [8.669, 6.673, 14.176], [8.324, 9.418, 21.977], [6.479, 2.245, 18.264], [4.946, 0.088, 20.631], [10.234, 1.024, 20.226], [10.263, 10.172, 16.693], [7.905, 8.311, 14.776], [8.208, 1.42, 18.368], [8.069, 8.65, 17.421], [9.838, 4.051, 14.496], [6.054, 7.477, 14.603], [3.202, 2.295, 17.859], [8.592, 5.207, 15.477], [1.384, 5.526, 20.381], [2.794, 8.53, 16.127]]}, "structure_after_r2SCAN": {"cell_angstrom": [10.5, 10.5, 31.0], "elements": "O O Si O Si Si Si O O O O Si O O O O O O O Si O Si O Si O Si Si O O Si O Si O O O O O Si O O Si O Si Si O O Si O O O O Si Si O O O Si O Si O O O O O O O O Si O Si Si O Hf O O Hf O Hf O O Hf O Hf O O O O O Hf Hf O O Hf O O O O Hf O O Hf O O O O O O O Hf Hf O O O O Hf O Hf O Hf Hf O O Hf Hf Hf O O Hf O O Hf O Hf O O O O Hf O Hf O O O O O O O O Nb Mg O O Nb O Mg O Nb O O O O O Mg O Nb Mg O O O O O Mg Mg Nb O Nb O", "tags": "011100011011011010010101011011011011110001000101111110110001100010011101221111111222212112211211212112111122122121222221122211212222211122112121111111111111111111111111111111111", "positions_angstrom": [[1.367, 3.552, 9.348], [0.973, 5.48, 11.182], [7.037, 4.656, 9.82], [4.905, 4.661, 13.302], [2.68, 0.043, 7.553], [1.785, 3.06, 7.852], [7.221, 2.867, 6.237], [3.474, 10.372, 12.305], [8.671, 9.188, 11.284], [1.906, 1.447, 7.785], [5.982, 9.553, 11.61], [4.502, 9.096, 12.204], [5.672, 4.278, 8.94], [1.484, 1.228, 13.613], [4.605, 8.325, 13.557], [3.459, 10.0, 8.899], [2.438, 4.238, 13.919], [0.466, 3.497, 6.926], [2.461, 7.602, 8.878], [1.968, 5.527, 14.798], [6.526, 1.433, 5.835], [7.258, 9.468, 15.925], [8.234, 2.994, 7.589], [7.337, 10.05, 10.908], [9.153, 5.465, 6.859], [6.376, 4.966, 12.695], [8.037, 2.58, 11.83], [6.089, 9.77, 7.069], [7.549, 1.1, 11.4], [3.106, 0.944, 13.438], [8.081, 5.749, 9.177], [10.287, 9.257, 11.109], [1.087, 2.8, 11.653], [5.876, 3.805, 6.45], [2.581, 0.636, 17.282], [0.288, 7.953, 11.921], [6.355, 5.317, 11.125], [1.661, 4.058, 10.838], [10.291, 7.312, 8.172], [7.688, 7.738, 7.647], [4.943, 3.433, 7.76], [9.437, 2.34, 12.764], [8.811, 6.591, 7.98], [9.366, 3.856, 6.706], [3.839, 0.305, 6.405], [3.797, 8.251, 11.003], [5.399, 0.698, 6.802], [3.207, 4.189, 11.32], [9.76, 5.742, 13.122], [6.852, 6.224, 13.514], [5.084, 1.137, 17.472], [0.547, 6.438, 12.438], [7.424, 5.23, 16.72], [5.242, 8.067, 8.859], [7.978, 3.433, 10.432], [0.636, 5.042, 15.589], [3.756, 8.474, 9.431], [8.5, 3.417, 5.317], [6.584, 8.789, 8.237], [3.877, 2.283, 12.998], [1.642, 6.62, 13.636], [1.533, 9.385, 7.256], [3.312, 3.668, 7.55], [7.314, 9.8, 9.286], [3.733, 0.444, 14.834], [0.505, 9.265, 9.649], [5.182, 1.82, 7.992], [0.411, 1.599, 12.443], [7.259, 3.562, 12.896], [3.596, 3.846, 12.867], [1.046, 8.33, 8.435], [0.16, 0.227, 11.675], [8.073, 9.791, 24.082], [4.575, 0.726, 25.61], [8.012, 6.955, 21.671], [8.0, 0.354, 20.185], [1.069, 6.969, 21.812], [2.876, 2.985, 21.515], [6.581, 4.027, 19.893], [4.731, 4.292, 21.894], [6.244, 2.796, 21.57], [9.82, 5.658, 23.801], [1.068, 4.539, 24.086], [2.823, 0.403, 23.798], [2.821, 5.65, 23.792], [8.422, 5.245, 18.03], [9.823, 0.408, 23.79], [6.448, 3.888, 16.895], [9.859, 2.827, 21.488], [6.323, 7.126, 25.183], [1.071, 0.725, 25.611], [8.189, 4.28, 21.909], [2.43, 7.2, 17.641], [1.068, 3.167, 25.56], [2.606, 1.777, 19.819], [6.136, 1.376, 20.013], [4.568, 3.168, 25.564], [-0.159, 4.356, 17.362], [2.82, 3.124, 23.604], [6.266, 6.403, 16.605], [6.27, 8.084, 21.458], [8.07, 5.978, 25.617], [7.394, 0.504, 15.679], [1.169, 1.794, 21.837], [0.962, 4.323, 21.913], [0.871, 9.563, 21.812], [9.821, 8.381, 23.604], [6.322, 8.38, 23.6], [8.198, 5.445, 20.21], [9.822, 7.128, 25.189], [4.572, 5.977, 25.606], [4.466, 1.783, 21.8], [9.823, 3.132, 23.603], [6.233, 9.259, 19.777], [2.823, 7.123, 25.179], [2.822, 8.376, 23.595], [9.824, 1.875, 25.184], [6.324, 0.407, 23.793], [6.323, 1.873, 25.188], [2.85, 8.17, 21.454], [8.033, 1.765, 21.668], [8.073, 0.725, 25.61], [1.072, 9.79, 24.082], [2.822, 1.873, 25.188], [9.693, 8.136, 21.46], [4.696, 9.369, 22.027], [8.072, 8.42, 25.556], [4.779, 5.241, 19.962], [4.571, 8.418, 25.554], [8.074, 3.167, 25.558], [4.572, 4.535, 24.085], [6.323, 5.654, 23.794], [8.072, 4.542, 24.088], [2.192, 7.282, 19.712], [4.468, 3.339, 18.863], [9.968, 4.163, 19.857], [1.074, 8.418, 25.555], [4.573, 9.789, 24.082], [4.502, 6.955, 21.208], [5.854, 7.945, 18.132], [1.074, 5.977, 25.612], [6.496, 6.624, 19.647], [6.317, 3.128, 23.607], [9.865, 6.68, 19.996], [9.088, 9.143, 19.719], [1.111, 2.905, 17.879], [0.375, 7.611, 17.24], [3.043, 6.063, 15.896], [9.887, 9.015, 17.842], [8.846, 1.375, 16.512], [2.924, 9.838, 20.374], [2.803, 4.68, 20.311], [1.291, 0.388, 20.35], [3.511, 3.362, 16.415], [4.579, 4.981, 16.613], [5.634, 9.022, 16.198], [3.727, 9.918, 16.407], [1.302, 5.513, 18.319], [9.505, 3.08, 16.106], [4.267, 6.16, 18.236], [0.818, 9.859, 18.856], [4.007, 8.688, 18.087], [8.547, 6.845, 14.151], [8.003, 9.547, 21.915], [6.159, 2.36, 18.208], [4.639, 0.207, 20.558], [9.921, 1.185, 20.174], [9.938, 10.281, 16.602], [7.703, 8.436, 14.785], [7.904, 1.562, 18.324], [7.779, 8.812, 17.411], [9.548, 4.155, 14.43], [5.892, 7.516, 14.608], [2.885, 2.422, 17.805], [8.416, 5.394, 15.491], [1.063, 5.653, 20.322], [2.512, 8.658, 16.075]]}, "run_times": ["melt and quench of 2 cells with the learned potential PET-MAD, 64 runs (177 atoms): 2,523 to 6,088 s each on 4 vCPUs (AMD EPYC, Intel Xeon).", "r²SCAN relaxation, 128 runs (177 atoms): 108 to 919 s each on 16 vCPUs (AMD EPYC, Intel Xeon).", "HSE06 single point, 4 runs (177 atoms): 481 to 632 s each on 16 vCPUs (AMD EPYC)."]}